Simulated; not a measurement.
{"formula": "FeTi2O5", "space_group": "Cmcm", "property": "band gap and magnetic moments under pressure", "method": {"name": "r²SCAN+U (U = 2.5 eV on Fe and 1.4 eV on Ti), from cells of slightly less and more volume with the shape and atoms relaxed, at 0 K", "program": "dft", "known_error": "In our tests of r²SCAN on nine mostly stiff crystals without moments, the gap's dE/d ln V was on average 1.0 eV from the measured one and its dE/dP 7 meV per GPa, though a soft crystal's error per GPa can be many times that, and those tests say nothing of a magnet's slopes."}, "notes": ["The remaining notes are on the crystal's structure and ground state.", "In our tests on oxides, the gap in r²SCAN with a U missed measured ones by 0.5 eV on average, and was about as often too wide as too narrow.", "r²SCAN+U can choose the wrong magnetic order, or give one to a crystal that really has none."], "caution": "Some of these results are doubtful; see the notes after them.", "values": {"gap_slope_with_pressure_meV_per_GPa": -5.8, "gap_slope_with_log_volume_eV": 1.07, "least_direct_gap_slope_with_log_volume_eV": 0.71, "log_moment_slope_with_log_volume": 0.03, "hydrostatic_bulk_modulus_GPa": 184}, "structure": {"cell": {"a": 3.738, "b": 9.823, "c": 10.127}, "sites": [["Fe", "4c", 0, 0.1921, 0.25], ["Ti", "8f", 0, 0.1338, 0.5665], ["O", "4c", 0, 0.7933, 0.25], ["O", "8f", 0, 0.0455, 0.1117], ["O", "8f", 0, 0.3138, 0.0583]], "relaxed_in": "r²SCAN+U (U = 2.5 eV on Fe and 1.4 eV on Ti)", "starting_structure": "a calculated one from the Materials Project"}, "ground_state": {"method": "r²SCAN+U", "program": "dft", "energy_above_hull_meV_per_atom": 2, "band_gap_eV": 1.46, "magnetic_order": "antiferromagnetic"}, "notes_on_the_results": {"notes": ["With 2% less and more volume (steps of 0.02 in ln V), and the shape and atoms relaxed, in the same magnetic order, the pressure changes by +3.83 and −3.53 GPa, which is a bulk modulus of 184 GPa. Each 1% of volume changes a by 0.25%, b by 0.34% and c by 0.41%.", "The r²SCAN+U gap changes by −20 meV when squeezed and by +22 meV when stretched, so dE/d ln V is 1.07 eV and dE/dP is −5.8 meV per GPa.", "The least direct gap changes by −13 meV when squeezed and by +16 meV when stretched, so its dE/d ln V is 0.71 eV and its dE/dP is −3.9 meV per GPa.", "The integral of the spin density's size, which is 0.50 μB per atom, changes by −0.05% when squeezed and by +0.05% when stretched, so d ln m/d ln V is 0.03.", "A slope of under 1 eV in the volume is within the method's error, so even its sign is unsure."]}, "run_times": {"this_property": ["r²SCAN+U relaxation in a fixed cell, 7 runs (32 atoms, 96 k-points, spin-polarised): from 92 s (3 steps) to 4.2 min (7 steps) on 16 vCPUs (AMD EPYC), summing to 19 min.", "r²SCAN+U single point with band energies, 3 runs (32 atoms, 96 k-points, spin-polarised): from 47 s (bands at 35 k-points) to 50 s (bands at 36 k-points) on 16 vCPUs (AMD EPYC), summing to 2.4 min.", "Together these used 5.8 vCPU-hours."]}}